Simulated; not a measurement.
{"material": "amorphous SiO₂/largely crystalline HfO₂ with an oxide layer of 75% Bi and 25% La", "family": "dipole layers between amorphous silica and largely crystalline hafnia", "design": {"dopant": "La", "codopant": "Bi", "share": 75}, "added_cations_1e14_per_cm2": {"Bi": 5.44, "La": 1.81}, "method": "Learned potentials made this structure. NEP89 quenched the two films, and PET-MAD relaxed them, and then, with every mass set to 25 u, melted the middle of the stack at 5000 K, held it at 3200 K for 4.5 ps, cooled it to 1400 K in 9 ps and then to 100 K, and relaxed it. r²SCAN at 500 eV (PAW, Γ point, dipole correction) then relaxed it for up to 12 steps, towards 0.12 eV/Å. Atoms tagged 0 stayed where the potentials put them, and those tagged 2 moved as one body. The undoped stacks' and crystalline oxides' values were calculated beforehand in the DFT code, with the same PAW files. A threshold shift is the vacuum step of a blank, which is the same stack with a layer of HfO₂, less this stack's.", "check_against_measurements": "This method missed its check: for six elements, differences between mean shifts were 0.32 V off, where 0.25 was allowed and predicting no change gives 0.44. That supports a large change's direction, and not its size. The other quantities are unchecked. No measured shift was compared for Bi.", "limits": "There is no silicon channel, gate metal or fixed charge, and the layer was put at the interface by hand. The potentials have no explicit long-range electrostatics. PET-MAD's energies favour large dipoles more than r²SCAN's do, so it probably exaggerates differences between layers. The slab's free faces can set its gap. The melt's height is fixed by an assumed volume for each oxide, which the added thickness mostly repeats.", "note": "This is one small glass. Its step scatters from glass to glass by 0.6 to 1.2 V, depending on the layer, so only the mean of many is a prediction. A state's shares are as the DFT code divides it among the atoms, and another division would give other shares.", "zero_of_the_shifts": "The blank only adds HfO₂ to HfO₂, which should shift nothing, yet its vacuum step lies 0.26 ± 0.05 V from that of the stack with no layer, for an unknown cause. So the zero of these shifts is unsure by about that much, and those from the blank were mostly more negative than the measured ones.", "threshold_shift_of_all_cells_V": {"mean": -0.705, "standard_error": 0.06, "cells": 126, "mean_from_the_stack_with_no_layer": -0.448}, "r2SCAN": {"vacuum_step_hafnia_less_silica_eV": -1.519, "slab_gap_eV": 4.126, "highest_filled_state_shares": {"O": 0.89, "Si": 0.01, "Hf": 0.01, "La": 0.03, "Bi": 0.07}, "lowest_empty_state_shares": {"O": 0.43, "Si": 0.01, "Hf": 0.1, "La": 0.04, "Bi": 0.43}, "threshold_shift_V": -0.001, "largest_force_left_eV_per_angstrom": 0.085, "dopants": {"Bi": {"effective_coordination_number": 3.77, "oxygen_bond_angstrom": 2.187, "share_of_its_oxygens_on_Si": 0.25, "share_of_its_oxygens_on_Hf": 0.65}, "La": {"effective_coordination_number": 4.08, "oxygen_bond_angstrom": 2.345, "share_of_its_oxygens_on_Si": 0.67, "share_of_its_oxygens_on_Hf": 0.22}}, "Si_O_Si_bridges": 44, "oxygens_on_one_Si": 8, "O_O_bonds": 0}, "structure_from_the_learned_potentials": {"cell_angstrom": [10.5, 10.5, 30.0], "elements": "O Si O Si O O O Si O O Si Si O O Si Si O Si O Si O O O O O O Si O O Si Si O Si O O O O O O O O O Si O Si Si Si Si O O O O O O O O Si Si O O O O Si Si O O Si O O O O Si O O Hf O Hf O O O O O O O Hf Hf O Hf O O O O O O O O O O O Hf O Hf O O O Hf Hf O Hf O Hf O O O O Hf O O O O O Hf Hf Hf O Hf O Hf O O O O O Hf Hf O Hf Hf Hf O Hf O Hf O O La O O Bi La O O O Bi Bi O Bi Bi Bi O O O O O", "tags": "10011010111001110001011000111001110010000001100101111000100010110011111012112111111111122212211122222221211122212221212122211111222121122221112211111111111111111111", "positions_angstrom": [[0.455, 0.14, 13.411], [8.084, 5.656, 6.722], [2.458, 1.23, 7.918], [0.654, 1.175, 12.219], [4.031, 6.248, 10.115], [4.621, 7.228, 5.627], [2.492, 2.873, 9.987], [8.967, 0.831, 7.306], [8.807, 7.958, 12.93], [6.875, 8.531, 11.01], [2.69, 3.293, 11.532], [7.81, 8.662, 6.923], [7.625, 8.585, 8.556], [8.483, 6.543, 10.76], [2.934, 6.289, 11.356], [6.873, 9.524, 9.716], [8.011, 5.58, 8.35], [2.859, 3.557, 5.889], [8.404, 7.239, 6.395], [9.645, 4.887, 14.076], [5.014, 1.647, 7.365], [7.63, 3.046, 11.435], [9.901, 2.139, 11.859], [6.356, 9.006, 6.291], [0.539, 3.223, 8.086], [4.599, 8.04, 8.09], [5.108, 2.588, 13.278], [9.476, 4.202, 10.038], [4.382, 7.27, 16.086], [5.016, 5.669, 6.041], [3.93, 6.607, 8.516], [7.478, 0.407, 10.477], [1.223, 7.4, 9.317], [2.227, 4.839, 11.607], [9.648, 1.973, 6.357], [4.716, 5.544, 7.619], [0.876, 0.402, 10.799], [10.43, 6.488, 9.074], [6.643, 5.344, 5.957], [5.637, 10.237, 8.88], [2.336, 6.854, 8.274], [2.965, 3.714, 7.5], [6.07, 1.26, 8.512], [4.279, 1.92, 14.494], [8.41, 8.031, 11.359], [10.417, 3.417, 6.568], [4.815, 8.59, 6.561], [8.231, 7.471, 14.425], [9.85, 0.458, 8.601], [9.432, 9.095, 10.667], [6.677, 7.784, 14.522], [1.884, 2.236, 12.453], [1.707, 7.248, 10.871], [3.967, 4.629, 5.294], [7.546, 1.38, 7.864], [0.984, 8.976, 9.166], [6.744, 1.756, 11.078], [3.644, 0.997, 6.776], [3.87, 9.921, 6.346], [9.304, 4.615, 6.337], [4.191, 3.319, 12.13], [1.226, 3.705, 5.585], [9.105, 5.694, 9.538], [9.174, 3.499, 11.462], [8.76, 9.914, 6.518], [3.258, 1.998, 5.529], [10.469, 10.038, 9.797], [9.349, 8.038, 15.447], [5.841, 2.212, 9.798], [9.573, 4.665, 12.495], [2.624, 9.394, 15.107], [2.073, 2.758, 8.453], [9.606, 3.45, 14.794], [3.225, 9.085, 22.884], [8.455, 3.679, 19.391], [8.434, 5.172, 20.852], [1.473, 7.971, 23.17], [1.453, 7.691, 20.866], [1.447, 2.455, 21.06], [4.976, 3.035, 17.242], [8.476, 10.397, 20.902], [8.619, 3.554, 17.323], [3.508, 7.437, 18.866], [1.557, 5.173, 20.675], [3.17, 1.193, 20.629], [3.311, 6.296, 20.558], [4.964, 2.421, 21.017], [10.224, 0.058, 24.273], [8.472, 4.155, 24.699], [4.971, 4.155, 24.706], [8.286, 5.783, 14.479], [8.475, 1.35, 24.648], [1.476, 9.409, 24.696], [4.968, 7.694, 21.015], [4.789, 10.416, 20.515], [4.127, 9.785, 17.746], [10.223, 9.085, 22.883], [8.472, 9.407, 24.698], [4.973, 6.598, 24.649], [3.225, 5.305, 24.275], [10.22, 1.308, 22.688], [3.225, 0.054, 24.275], [1.47, 6.599, 24.641], [8.498, 7.689, 21.06], [1.469, 1.351, 24.645], [10.243, 1.034, 20.522], [10.215, 6.301, 20.584], [3.685, 4.819, 15.618], [6.724, 0.056, 24.275], [3.226, 3.835, 22.884], [8.472, 2.72, 23.173], [1.483, 4.554, 17.278], [6.719, 3.836, 22.885], [3.225, 1.308, 22.693], [4.974, 9.406, 24.702], [3.089, 6.126, 17.142], [6.718, 6.559, 22.693], [1.601, 10.475, 20.416], [6.721, 9.087, 22.883], [3.108, 2.415, 19.044], [10.223, 6.558, 22.688], [8.472, 7.971, 23.172], [6.722, 5.304, 24.277], [1.428, 3.752, 19.233], [6.768, 2.35, 19.157], [8.436, 8.948, 19.468], [3.432, 4.94, 18.846], [5.118, 8.877, 19.221], [1.476, 4.157, 24.698], [3.224, 6.558, 22.691], [4.977, 1.349, 24.651], [8.531, 2.405, 21.017], [8.475, 6.596, 24.642], [5.047, 3.6, 19.304], [6.704, 6.235, 20.561], [10.224, 3.833, 22.883], [4.973, 7.968, 23.174], [1.475, 2.72, 23.171], [10.224, 5.305, 24.272], [9.983, 7.532, 18.923], [6.71, 0.982, 20.567], [6.706, 4.832, 18.973], [4.972, 2.718, 23.175], [6.722, 1.31, 22.691], [5.994, 3.807, 13.884], [0.937, 8.476, 14.159], [6.774, 7.604, 19.05], [3.53, 6.868, 12.717], [6.7, 3.744, 16.088], [5.125, 6.104, 14.108], [9.999, 10.153, 18.908], [4.978, 5.116, 20.812], [0.37, 5.804, 14.596], [1.337, 8.865, 18.895], [3.204, 2.821, 16.088], [6.813, 10.093, 19.006], [4.562, 9.414, 15.735], [10.255, 6.006, 16.821], [9.344, 1.932, 16.202], [7.348, 1.808, 15.712], [10.313, 2.398, 19.044], [5.913, 1.436, 12.433], [10.146, 4.911, 19.092], [1.465, 7.248, 16.81]]}, "structure_after_r2SCAN": {"cell_angstrom": [10.5, 10.5, 30.0], "elements": "O Si O Si O O O Si O O Si Si O O Si Si O Si O Si O O O O O O Si O O Si Si O Si O O O O O O O O O Si O Si Si Si Si O O O O O O O O Si Si O O O O Si Si O O Si O O O O Si O O Hf O Hf O O O O O O O Hf Hf O Hf O O O O O O O O O O O Hf O Hf O O O Hf Hf O Hf O Hf O O O O Hf O O O O O Hf Hf Hf O Hf O Hf O O O O O Hf Hf O Hf Hf Hf O Hf O Hf O O La O O Bi La O O O Bi Bi O Bi Bi Bi O O O O O", "tags": "10011010111001110001011000111001110010000001100101111000100010110011111012112111111111122212211122222221211122212221212122211111222121122221112211111111111111111111", "positions_angstrom": [[0.359, 0.219, 13.439], [8.084, 5.656, 6.722], [2.458, 1.23, 7.918], [0.596, 1.204, 12.215], [4.039, 6.242, 10.108], [4.621, 7.228, 5.627], [2.485, 2.874, 9.989], [8.967, 0.831, 7.306], [8.829, 7.992, 12.91], [6.876, 8.544, 11.007], [2.674, 3.293, 11.538], [7.81, 8.662, 6.923], [7.625, 8.585, 8.556], [8.478, 6.551, 10.763], [2.948, 6.3, 11.35], [6.881, 9.535, 9.711], [8.011, 5.58, 8.35], [2.859, 3.557, 5.889], [8.404, 7.239, 6.395], [9.734, 4.961, 14.022], [5.014, 1.647, 7.365], [7.592, 3.096, 11.412], [9.835, 2.131, 11.808], [6.356, 9.006, 6.291], [0.539, 3.223, 8.086], [4.599, 8.04, 8.09], [5.124, 2.567, 13.278], [9.468, 4.206, 10.014], [4.386, 7.351, 15.948], [5.016, 5.669, 6.041], [3.93, 6.607, 8.516], [7.483, 0.422, 10.468], [1.224, 7.401, 9.316], [2.256, 4.849, 11.618], [9.648, 1.973, 6.357], [4.716, 5.544, 7.619], [0.864, 0.394, 10.823], [10.43, 6.488, 9.074], [6.643, 5.344, 5.957], [5.637, 10.237, 8.88], [2.336, 6.854, 8.274], [2.965, 3.714, 7.5], [6.07, 1.26, 8.512], [4.331, 1.881, 14.51], [8.413, 8.048, 11.346], [10.417, 3.417, 6.568], [4.815, 8.59, 6.561], [8.272, 7.512, 14.407], [9.85, 0.458, 8.601], [9.419, 9.106, 10.639], [6.717, 7.811, 14.512], [1.811, 2.279, 12.452], [1.715, 7.245, 10.864], [3.967, 4.629, 5.294], [7.546, 1.38, 7.864], [0.984, 8.976, 9.166], [6.746, 1.769, 11.069], [3.644, 0.997, 6.776], [3.87, 9.921, 6.346], [9.304, 4.615, 6.337], [4.17, 3.259, 12.142], [1.226, 3.705, 5.585], [9.1, 5.704, 9.537], [9.146, 3.515, 11.435], [8.76, 9.914, 6.518], [3.258, 1.998, 5.529], [10.473, 10.042, 9.793], [9.375, 8.092, 15.435], [5.824, 2.206, 9.798], [9.591, 4.669, 12.461], [2.594, 9.557, 15.136], [2.073, 2.758, 8.453], [9.78, 3.557, 14.804], [3.346, 9.157, 22.813], [8.57, 3.754, 19.337], [8.546, 5.254, 20.785], [1.594, 8.043, 23.099], [1.571, 7.778, 20.79], [1.572, 2.542, 20.992], [5.127, 3.087, 17.198], [8.594, 10.466, 20.844], [8.729, 3.58, 17.283], [3.616, 7.527, 18.776], [1.683, 5.264, 20.613], [3.284, 1.272, 20.558], [3.436, 6.385, 20.483], [5.069, 2.497, 20.952], [10.345, 0.13, 24.202], [8.593, 4.228, 24.628], [5.092, 4.227, 24.635], [8.359, 5.826, 14.445], [8.596, 1.422, 24.577], [1.596, 9.482, 24.625], [5.088, 7.779, 20.933], [4.89, 10.496, 20.411], [4.332, 9.864, 17.606], [10.344, 9.157, 22.812], [8.593, 9.479, 24.628], [5.094, 6.67, 24.578], [3.346, 5.377, 24.204], [10.341, 1.38, 22.617], [3.346, 0.126, 24.204], [1.591, 6.671, 24.57], [8.611, 7.768, 20.988], [1.59, 1.423, 24.574], [10.36, 1.109, 20.453], [10.331, 6.385, 20.519], [3.784, 4.846, 15.601], [6.844, 0.128, 24.204], [3.347, 3.908, 22.813], [8.592, 2.792, 23.102], [1.576, 4.623, 17.214], [6.84, 3.908, 22.814], [3.346, 1.38, 22.622], [5.095, 9.478, 24.631], [3.177, 6.204, 17.063], [6.839, 6.631, 22.622], [1.714, 10.555, 20.34], [6.842, 9.159, 22.812], [3.224, 2.486, 18.964], [10.344, 6.63, 22.617], [8.593, 8.043, 23.101], [6.843, 5.376, 24.206], [1.547, 3.834, 19.184], [6.884, 2.434, 19.119], [8.552, 9.034, 19.399], [3.544, 5.017, 18.781], [5.244, 8.968, 19.113], [1.597, 4.229, 24.627], [3.345, 6.631, 22.62], [5.098, 1.421, 24.58], [8.663, 2.476, 20.951], [8.596, 6.668, 24.572], [5.168, 3.687, 19.25], [6.821, 6.323, 20.484], [10.345, 3.906, 22.812], [5.094, 8.04, 23.103], [1.596, 2.792, 23.1], [10.345, 5.377, 24.201], [10.106, 7.614, 18.861], [6.822, 1.05, 20.501], [6.824, 4.917, 18.907], [5.093, 2.79, 23.104], [6.843, 1.382, 22.62], [6.004, 3.799, 13.864], [0.946, 8.568, 14.17], [6.891, 7.686, 18.964], [3.566, 6.898, 12.692], [6.829, 3.771, 16.028], [5.187, 6.112, 14.043], [10.105, 10.243, 18.83], [5.096, 5.199, 20.748], [0.446, 5.919, 14.497], [1.445, 8.947, 18.807], [3.318, 2.851, 16.116], [6.94, 10.185, 18.944], [4.592, 9.497, 15.563], [10.354, 6.027, 16.747], [9.502, 1.982, 16.14], [7.515, 1.852, 15.619], [10.445, 2.469, 18.979], [5.944, 1.425, 12.436], [10.267, 4.986, 19.043], [1.54, 7.3, 16.742]]}, "run_times": ["melt and quench of 2 cells with the learned potential PET-MAD, 64 runs (164 atoms): 2,636 to 8,797 s each on 4 vCPUs (AMD EPYC, Intel Xeon).", "r²SCAN relaxation, 127 runs (164 atoms): 116 to 1,249 s each on 16 vCPUs (AMD EPYC, Intel Xeon).", "HSE06 single point, 4 runs (164 atoms): 659 to 1,110 s each on 16 vCPUs (Intel Xeon)."]}